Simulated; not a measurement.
{"formula": "Fe2RhPd3", "space_group": "Cmmm", "property": "relaxed structure and formation energy", "method": {"name": "r²SCAN", "program": "dft", "known_error": "On magnetic metals in our tests, it missed measured formation enthalpies by 0.08 eV per atom and volumes by 2% on average. Its competing phases and elements may have used any of our builds. Put on one zero, their energies agreed within 0.13 meV per atom in nine of ten, but about one magnetic run in fifty ended in another state."}, "notes": ["A learned potential took the relaxation's first steps, and DFT finished it. No distortion of lower symmetry was looked for, except any that an order of spins or orbitals brings, so the crystal may be unstable against one.", "The hull is built from a list of measured and predicted phases of these elements, in the same method. Most of those were relaxed by a learned potential and then loosely by DFT, which in a few left the potential's cell as it was.", "In our tests the cohesive energies of 22 transition metals missed by 0.4 eV per atom on average, and a compound carries its elements' errors in proportion.", "The states at the Fermi level are averaged over about 0.1 eV.", "A label such as Pd1 counts that element's sites, in the structure's order.", "The formation energy is relative to ferromagnetic bcc Fe, fcc Rh and fcc Pd (ferromagnetic in r²SCAN, unlike the real metal; the moments lower that metal by about 10 meV per Pd atom).", "Our list of phases has no other structure of this formula, so none was compared.", "r²SCAN puts the magnetic metals Cr, Fe and Co too low in energy beside many of their compounds, so one that has been made can seem unstable, most of all where that element is among its competing phases. In our tests, the formation energies of CoSb, Co₂P, Zr₂Co, HfCo₂, FeGe, FeSi and Cr₃Si lay about 0.1 to 0.2 eV per atom above measured ones, but those of Pt's alloys with Cr or Fe (CrPt₃, FePt, FePt₃ and Fe₃Pt) lay about as far below.", "The calculation leaves out spin–orbit coupling, which is strong on Rh, and can change or remove the moments, and with them the order and any gap.", "r²SCAN can give a metal moments that are too large, or that the real one lacks, and can choose the wrong order."], "values": {"formation_energy_eV_per_atom": -0.119, "energy_above_hull_meV_per_atom": 65, "cohesive_energy_eV_per_atom": 4.63, "band_gap_eV": 0.0, "states_at_fermi_level_per_eV_per_atom": 0.51, "unenhanced_sommerfeld_coefficient_mJ_per_K2_per_mol_of_atoms": 1.19, "density_g_per_cm3": 10.49, "volume_Å3_per_atom": 14.08, "magnetic_order": "ferromagnetic", "kind_of_order_is_decided_in_this_method": true, "net_moment_μB_per_formula_unit": 8.77, "dimensions_of_bonding": 3, "is_polar": false, "nearest_neighbours_Å": {"Fe–Rh": 2.6, "Fe–Pd": 2.68, "Pd–Pd": 2.7}, "neighbours": {"Fe": "2 Rh at 2.60 Å, 8 Pd (2 at 2.68 and 6 at 2.71 Å) and 2 Fe at 2.90 Å [cuboctahedron]", "Rh": "4 Fe at 2.60 Å and 8 Pd (4 at 2.71 and 4 at 2.81 Å) [cuboctahedron]", "Pd1": "4 Pd at 2.70 Å, 4 Rh at 2.71 Å and 4 Fe at 2.71 Å [cuboctahedron]", "Pd2": "6 Fe (2 at 2.68 and 4 at 2.71 Å), 4 Pd at 2.70 Å and 2 Rh at 2.81 Å [cuboctahedron]"}, "shortest_distances_of_other_pairs_Å": {"Rh–Rh": 3.66}, "lowest_mixture_of_other_formulas": [{"formula": "Fe2Pd7", "space_group": "Fmmm", "share_of_atoms": 0.5, "formation_energy_eV_per_atom": -0.157, "structure_is_by_analogy": true}, {"formula": "FeRh", "space_group": "Pm-3m", "share_of_atoms": 0.333, "formation_energy_eV_per_atom": -0.235, "structure_is_from": "the Materials Project"}, {"formula": "FePd2", "space_group": "I4/mmm", "share_of_atoms": 0.167, "formation_energy_eV_per_atom": -0.161, "structure_is_from": "Alexandria"}], "energy_above_that_mixture_meV_per_atom": 65}, "structure": {"cell": {"a": 3.989, "b": 11.558, "c": 3.664}, "sites": [["Fe", "4i", 0, 0.3408, 0], ["Rh", "2c", 0.5, 0, 0.5], ["Pd", "2a", 0, 0, 0], ["Pd", "4j", 0, 0.1714, 0.5]], "relaxed_in": "r²SCAN", "before_relaxation": {"source": "a calculated one from the Alexandria database", "space_group": "Cmmm", "cell": {"a": 3.95, "b": 11.537, "c": 3.766}, "sites": [["Fe", "4i", 0, 0.337, 0], ["Rh", "2c", 0.5, 0, 0.5], ["Pd", "2a", 0, 0, 0], ["Pd", "4j", 0, 0.1701, 0.5]]}}, "run_times": {"relaxation_and_ground_state": ["The learned potential PET-OMat, first guess at the structure, which DFT may not use (6 atoms): 7 s on 4 vCPUs (AMD EPYC).", "r²SCAN single point, 8 runs (6 atoms): from 8 s (120 k-points, spin-polarised) to 42 s (1,080 k-points, spin-polarised) on 4 vCPUs, summing to 2.8 min.", "r²SCAN single point, 11 runs (12 atoms, spin-polarised): from 8 s (270 k-points, light settings) to 20 s (540 k-points) on 16 vCPUs (AMD EPYC), summing to 2.3 min.", "r²SCAN relaxation, 3 runs (spin-polarised, 6 steps): from 14 s (6 atoms, 480 k-points) to 19 s (12 atoms, 240 k-points) on 16 vCPUs (AMD EPYC), summing to 52 s.", "r²SCAN single point with band energies (6 atoms, 1,080 k-points, bands at 415 k-points, spin-polarised): 14 s on 16 vCPUs (AMD EPYC).", "Together these used 66 vCPU-minutes."]}}